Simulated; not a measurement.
{"subject": "Diffusion of one Ru adatom on Cu(111) with Ti in a quarter of its top layer", "series": ["Adatoms on Cu(111) with Ti in a quarter of its top layer, in which the adatom changes", "Ru adatoms on Cu(111), with a solute in a quarter of its top layer, in which the solute changes"], "substrate": "The cell has Cu₆₀Ti₄ and one adatom, in 10.07 × 10.07 Å at 60°, and is 21.7 Å high. It was cut from the fcc crystal (a = 3.561 Å in r²SCAN+rVV10), with close-packed rows along x, and its lowest 32 atoms are held. The added element's arrangement is a chosen model, p(2×2), and wasn't compared with others, such as mixed, clustered or misfitted ones. The clean slab was relaxed in each semilocal method, also from one random shake, which found nothing lower by over 0.02 eV. No other reconstruction was tried, whatever the real face does.", "method": {"r²SCAN+rVV10": "Plane-wave PAW in the DFT code, with a cutoff of 450 eV (the middle of a smooth one), 3 × 3 k-points centred on Γ, Gaussian smearing of 0.15 eV extrapolated to zero, and a dipole correction. Spin is collinear, with a free moment. Each site and saddle is converged to 0.03 eV/Å on DFT's own forces, and each saddle's DFT curvature along its path is negative or nearly zero, unless a doubt says otherwise. Forces had an SCF tolerance of 1e-6 eV an atom, which is looser than the default. Each energy had the default, and the program's search for lower electronic states.", "PBEsol": "Converged in the same way at its own lattice constant (+0.1%), with a cutoff of 420 eV. Its points began at r²SCAN+rVV10's, and it had no search of its own for other sites or paths.", "RPBE": "Converged in the same way at its own lattice constant (+3.2%), with a cutoff of 420 eV. r²SCAN+rVV10's points didn't give its barriers, so it had a search of its own, from those paths.", "search": "The learned potential PET-MAD-S v1.6.0, corrected to this case's 38 r²SCAN+rVV10 points, proposed the structures. From 10 unlike places it found 2 sites and traced 3 paths between sites, and 6 exchanges with one surface atom, of which DFT followed the lowest if it came within about 0.6 eV of the hops. Every energy here is DFT's, but which sites a saddle joins, and the stability of each point in other directions, rest on that corrected potential.", "left_out": "The energies have no zero-point or thermal part, and no spin–orbit coupling. The cell is neutral, and the surface has no defects but those named."}, "known_errors": ["No measurement on a strained, capped, alloyed or partly covered metal was compared. Against 87 measured barriers on flat faces, mostly of metals, r²SCAN+rVV10's median error is 26% (0.08 eV), more often too high than too low, which misses our mark of 20%. Between cases that share an adatom or a substrate and differ by over 0.1 eV, it has the right order in 169 of 186 pairs, with a mean error of 47% of the mean difference. The measurements have errors too, and those of different laboratories sometimes differ severalfold. On the 67 that all three have, the median errors are 25% in r²SCAN+rVV10, 26% in PBEsol and 19% in RPBE.", "Against 26 measured adsorption energies of metal atoms, nearly all on metals, r²SCAN+rVV10's median error is 26% (0.53 eV; always guessing the measured median gives 15%), and it binds too strongly in 21. That misses our mark of 10%.", "A harder search from other starts, begun on another potential, was made for 24 random cases of this sort. It changed none of 31 barriers by over 0.03 eV, and 2 more had a value in only one of the searches. Rearranged structures are only met by chance, and it met one over 0.1 eV below the usual search's lowest in 1 of those cases. In one its lowest site was 1.6 eV (20%) higher.", "In 15 random cases on flat metals, two more layers with a finer k-mesh and more vacuum changed barriers by a mean of 0.01 eV (2% of their mean size) and at most 0.03 eV, and adsorption energies by a mean of 0.04 eV (1% or less of their mean size) and at most 0.14 eV. In 1 case the larger cell gave no barrier. In one more the two cells' lowest sites were unlike structures, 2.8 eV apart.", "In 11 random cases on flat metals, a wider cell changed barriers by a mean of 0.01 eV (3% of their mean size) and at most 0.07 eV, and adsorption energies by a mean of 0.04 eV (1% of their mean size) and at most 0.11 eV. In one more the two cells' lowest sites were unlike structures, 1.1 eV apart."], "meanings": "An adsorption energy is from the clean slab and the free atom, and is negative where the atom binds. A barrier for hopping is the highest saddle on the lowest route that was found from the adatom's lowest site to a copy of it, less that site's energy. A structure counts as rearranged, and not as a site, if an atom of the slab has left its place, or if the adatom lies over 2 Å below where it would touch the slab from above (by covalent radii). In an exchange the adatom takes a surface atom's place, and that atom becomes the adatom. Its barrier also counts from the lowest site.", "doubts": ["Some of these results are doubtful; see the notes after them."], "energies_eV": {"barrier for hopping, in the easiest direction": {"r²SCAN+rVV10": 0.669, "PBEsol": 0.866}, "barrier for exchange with a surface atom": {"r²SCAN+rVV10": 0.499, "PBEsol": 0.539, "RPBE": 0.513}, "adsorption energy": {"r²SCAN+rVV10": -5.02, "PBEsol": -5.92, "RPBE": -4.667}}, "not_found": ["RPBE has no barrier for hopping in the easiest direction, as it didn't converge on a saddle at the top of the path."], "agreement_between_methods": ["The barrier for hopping spans 0.197 eV among these 2 methods, or 26% of their mean size.", "The adsorption energy spans 1.253 eV among these 3 methods, or 24% of their mean size.", "Of the easiest hop and exchange, exchange is lower in r²SCAN+rVV10 and PBEsol.", "They agree on the sign of each energy that more than one of them gives."], "rates_per_second": {"about": "At 25, 100, 250 and 400 °C, for crossing one copy of that saddle from the site that its barrier counts from, by transition-state theory with no tunnelling or recrossing. Every method takes r²SCAN+rVV10's prefactors, which treat the adatom alone, on a held slab, as a quantum harmonic oscillator. The prefactors haven't been checked against measurements, and an error of 0.1 eV in a barrier changes a rate 49-fold at 25 °C and 5.6-fold at 400 °C.", "hopping, in the easiest direction": {"prefactor": "5.2e12, 5.1e12, 5.0e12, 5.0e12 (from vibrations of 2.9, 3.9 and 7.2 THz at the site, and 2.9 and 5.7 THz across the saddle)", "r²SCAN+rVV10": "2.5e1, 4.7e3, 1.8e6, 4.9e7", "PBEsol": "1.2e-2, 1.0e1, 2.3e4, 1.6e6", "fastest_over_slowest": "2.1e3, 4.6e2, 79, 30"}, "exchange with a surface atom": {"prefactor": "5.2e12, 5.1e12, 5.0e12, 5.0e12 (assumed to be that for hopping in the easiest direction, so these rates may be tenfold off or more)", "r²SCAN+rVV10": "1.9e4, 9.3e5, 7.8e7, 9.2e8", "PBEsol": "4.0e3, 2.7e5, 3.2e7, 4.6e8", "RPBE": "1.1e4, 6.0e5, 5.7e7, 7.2e8", "fastest_over_slowest": "4.7, 3.5, 2.4, 2"}}, "routes_in_r²SCAN+rVV10": {"barrier for hopping, in the easiest direction": "Routes of this height span the whole plane. On the corrected potential one of them has 3 moves, of 1.8, 1.8 and 1.9 Å, and advances by (-2.5, 4.4) Å.", "barrier for exchange with a surface atom": "On the corrected potential the Ti atom that is pushed out ends 2.8 Å from where the adatom was."}, "sites_and_saddles_in_r²SCAN+rVV10": {"lowest site": {"place": "0.4 Å from an fcc hollow (above no atom of the second layer)", "nearest_neighbours_A": "1 Ti at 1.97", "height_over_the_clean_slab's_outermost_atom_A": 1.63, "most_displaced_atom_of_the_slab": "Ti, by 0.67 Å", "adatom's_Bader_charge_e": -0.39, "adatom's_Hirshfeld_moment_muB": 0.01, "cell's_moment_muB": 0.3, "change_in_the_work_function_eV": -0.3, "atoms_around_the_adatom_A": "Ru 0.00 0.00 0.00; Ti 0.00 1.72 -0.96; Cu -1.37 -0.37 -1.98; Cu 1.37 -0.37 -1.97; Cu 0.00 -2.49 -1.81; Cu -2.51 1.83 -1.89; Cu 2.51 1.83 -1.89; Ti -2.54 -2.57 -1.64; Ti 2.54 -2.57 -1.64; Cu 0.00 -1.09 -3.95"}, "saddle of the hop": {"energy_over_the_lowest_site_eV": 0.669, "place": "0.6 Å from an hcp hollow (above an atom of the second layer)", "nearest_neighbours_A": "1 Cu at 2.34, 2 Ti at 2.57, 1 Cu at 2.57, 1 Cu at 2.58", "height_over_the_clean_slab's_outermost_atom_A": 1.52, "most_displaced_atom_of_the_slab": "Ti, by 0.61 Å", "adatom's_Bader_charge_e": -0.59, "adatom's_Hirshfeld_moment_muB": -1.31, "cell's_moment_muB": 0.77, "change_in_the_work_function_eV": -0.36, "adatom's_rough_share_of_the_motion_along_the_path": 0.6, "atoms_around_the_adatom_A": "Ru 0.00 0.00 0.00; Cu -0.92 0.53 -2.09; Ti -1.80 -1.55 -0.98; Ti 0.44 2.33 -0.98; Cu 0.59 -1.77 -1.77; Cu 1.83 0.38 -1.77; Cu -3.31 0.42 -1.80; Cu -2.02 2.66 -1.80; Ti 3.11 -1.79 -1.54; Cu 0.51 -0.29 -3.86"}, "saddle of the exchange": {"energy_over_the_lowest_site_eV": 0.499, "nearest_neighbours_A": "1 Ti at 1.90", "height_over_the_clean_slab's_outermost_atom_A": 1.47, "most_displaced_atom_of_the_slab": "Ti, by 1.61 Å, with its neighbours 1 Ru at 1.90 Å", "adatom's_Bader_charge_e": -0.41, "adatom's_Hirshfeld_moment_muB": 0.01, "cell's_moment_muB": 0.25, "change_in_the_work_function_eV": -0.49, "adatom's_rough_share_of_the_motion_along_the_path": 0.42, "atoms_around_the_adatom_A": "Ru 0.00 0.00 0.00; Ti -0.08 1.89 -0.10; Cu 1.21 -1.18 -1.81; Cu -1.33 -1.15 -1.77; Cu 2.27 1.02 -1.54; Cu -2.43 1.03 -1.56; Cu -0.07 -3.36 -1.74; Cu 1.19 3.25 -1.81; Cu -1.34 3.25 -1.81; Cu 1.18 0.34 -3.76; Cu -1.31 0.34 -3.76"}, "end of the exchange": {"energy_over_the_lowest_site_eV": -0.653, "nearest_neighbours_A": "1 Ti at 1.98", "height_over_the_clean_slab's_outermost_atom_A": -0.13, "most_displaced_atom_of_the_slab": "Ti, by 1.85 Å, with its neighbours 1 Ru at 1.98 Å", "place": "in the place of the atom that it pushed out", "adatom's_Bader_charge_e": -0.55, "adatom's_Hirshfeld_moment_muB": 0.02, "cell's_moment_muB": 0.28, "change_in_the_work_function_eV": -0.76, "atoms_around_the_adatom_A": "Ru 0.00 0.00 0.00; Ti 0.00 1.08 1.65; Cu 1.28 -2.16 -0.11; Cu -1.28 -2.16 -0.11; Cu -2.53 0.04 -0.07; Cu 2.53 0.04 -0.07; Cu -1.30 2.26 -0.15; Cu 1.30 2.26 -0.15; Cu 1.28 -0.68 -2.19; Cu -1.28 -0.68 -2.19; Cu 0.00 1.50 -2.20; Cu 0.00 -2.86 -2.18; Cu -2.52 1.49 -2.18; Cu 2.52 1.49 -2.18"}, "other site 1": {"energy_over_the_lowest_site_eV": 0.027, "nearest_neighbours_A": "1 Ti at 1.96", "height_over_the_clean_slab's_outermost_atom_A": 1.64, "most_displaced_atom_of_the_slab": "Ti, by 0.73 Å", "adatom's_Bader_charge_e": -0.39, "adatom's_Hirshfeld_moment_muB": -0.02, "cell's_moment_muB": 0.4, "change_in_the_work_function_eV": -0.25, "atoms_around_the_adatom_A": "Ru 0.00 0.00 0.00; Ti 1.50 0.86 -0.92; Cu -0.98 1.00 -1.99; Cu 0.38 -1.35 -1.99; Cu -2.14 -1.24 -1.83; Cu 0.33 3.09 -1.90; Cu 2.84 -1.26 -1.90; Ti -3.48 0.92 -1.65; Cu 0.33 0.19 -3.94; Ti -0.94 -3.47 -1.65"}}, "in_the_other_searches": {"RPBE": {"lowest site": {"place": "0.2 Å from an fcc hollow (above no atom of the second layer)", "nearest_neighbours_A": "1 Ti at 1.99", "size_of_the_adatom's_moment_muB": 0.0}}}, "clean_surface": {"work_function_eV": {"r²SCAN+rVV10": 4.34, "PBEsol": 4.35, "RPBE": 4.15}, "top_layer's_d_band_centre_from_the_Fermi_level_eV": {"r²SCAN+rVV10": {"Cu": -3.17, "Ti": 0.29}}}, "free_atom": {"moment_muB": {"r²SCAN+rVV10": 4.0, "PBEsol": 4.0, "RPBE": 4.0}}, "notes_on_the_results": {"doubts": ["For the saddle of the hop, the program warned in PBEsol of cancelled moments."]}, "run_times": ["r²SCAN+rVV10 relaxation of a bulk metal in the DFT code (1 atoms): 8 s on 8 vCPUs (AMD EPYC).", "r²SCAN+rVV10 relaxation of a clean slab (64 atoms): 377 s on 16 vCPUs (AMD EPYC).", "search for sites and paths on the learned potential PET-MAD-S v1.6.0 (65 atoms): 474 s on 8 vCPUs (AMD EPYC).", "r²SCAN+rVV10 single points that steer the search in the DFT code, 9 runs (65 atoms): 347 to 910 s each on 16 vCPUs (AMD EPYC, AMD EPYC 9755, Intel Xeon, Intel Xeon Platinum 8488C).", "search for sites and paths on the learned potential PET-MAD-S v1.6.0, corrected to the DFT points so far, 11 runs (65 atoms): 466 to 738 s each on 8 vCPUs (AMD EPYC, Intel Xeon).", "r²SCAN+rVV10 points that settle a minimum, and its search for lower states, in the DFT code, 4 runs (65 atoms): 1,113 to 1,842 s each on 16 vCPUs (Intel Xeon, Intel Xeon 6975P-C).", "r²SCAN+rVV10 points that settle a saddle, and its search for lower states, in the DFT code, 4 runs (65 atoms): 775 to 1,718 s each on 16 vCPUs (AMD EPYC, Intel Xeon, Intel Xeon 6975P-C).", "r²SCAN+rVV10 single point of a clean slab, with the search for lower states, in the DFT code (64 atoms): 650 s on 16 vCPUs (AMD EPYC).", "r²SCAN+rVV10 states of a free atom in the DFT code (1 atoms): 40 s on 8 vCPUs (AMD EPYC).", "r²SCAN+rVV10 single points for the adatom's vibrations in the DFT code, 2 runs (65 atoms): 367 to 443 s each on 16 vCPUs (AMD EPYC).", "PBEsol relaxation of a bulk metal in the DFT code (1 atoms): 7 s on 8 vCPUs (AMD EPYC).", "PBEsol relaxation of a clean slab, 2 runs (64 atoms): 28 to 192 s each on 16 vCPUs (AMD EPYC).", "PBEsol single point of a clean slab, with the search for lower states, in the DFT code (64 atoms): 278 s on 16 vCPUs (AMD EPYC).", "PBEsol states of a free atom in the DFT code (1 atoms): 14 s on 8 vCPUs (AMD EPYC).", "PBEsol points that settle a minimum, and its search for lower states, in the DFT code, 2 runs (65 atoms): 308 to 425 s each on 16 vCPUs (AMD EPYC, Intel Xeon).", "PBEsol points that settle a saddle, and its search for lower states, in the DFT code, 2 runs (65 atoms): 683 to 724 s each on 16 vCPUs (AMD EPYC, Intel Xeon).", "RPBE relaxation of a bulk metal in the DFT code (1 atoms): 6 s on 8 vCPUs (AMD EPYC).", "RPBE relaxation of a clean slab, 2 runs (64 atoms): 33 to 347 s each on 16 vCPUs (AMD EPYC).", "RPBE single point of a clean slab, with the search for lower states, in the DFT code (64 atoms): 312 s on 16 vCPUs (AMD EPYC).", "RPBE states of a free atom in the DFT code (1 atoms): 16 s on 8 vCPUs (AMD EPYC).", "RPBE points that settle a minimum, and its search for lower states, in the DFT code, 3 runs (65 atoms): 323 to 547 s each on 16 vCPUs (AMD EPYC, Intel Xeon).", "RPBE points that settle a saddle, and its search for lower states, in the DFT code, 6 runs (65 atoms): 249 to 1,353 s each on 16 vCPUs (AMD EPYC, AMD EPYC 9755, Intel Xeon, Intel Xeon 6975P-C).", "RPBE single points that steer the search in the DFT code, 4 runs (65 atoms): 135 to 344 s each on 16 vCPUs (AMD EPYC 9755, Intel Xeon, Intel Xeon 6975P-C)."]}